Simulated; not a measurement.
{"formula": "Sc6Pd5Pt", "space_group": "Immm", "property": "orbital make-up of the electronic states", "method": {"name": "r²SCAN, with Löwdin's projections of the states", "program": "our DFT code", "known_error": "In our tests on 61 crystals, our DFT code and VASP agreed within 0.05 eV on a centre and 1 point on a share nine times in ten, but another choice of orbitals often changes a share by 10 to 60% of itself, and typically moves a centre by 0.1 eV, or by 0.3 for an early metal's d and 0.7 for a metal's p."}, "notes": ["Our DFT code projects the states on free atoms' orbitals, made orthogonal by Löwdin's method, and our own script averages over energy, so counts and shares are approximate.", "A shell's centre is the mean energy of the middle 80% of its filled states, over all its element's atoms, and its marks are the means around their 10% and 90% points. Its count includes its share of the bonds, so a formally empty shell has one too.", "Energies are from the Fermi level, and states are counted down to −12 eV, or −17 for Sc 3d. A shell may have gaps between its marks, so its centre is a mean and needn't be a level. Weight in a distant band can pull a mark far out, and the centre too.", "Densities of states are of both spins, and are converged to about 5%, except beside narrow peaks and in dips. Those at the Fermi level are averaged over about 0.1 eV, so beside a steep edge they take in its tail.", "The rest of the states lies in shells that aren't named, such as most elements' outer s, or in no orbital, as between the atoms. Most metals' empty p shells aren't projected on, so their neighbours' counts and shares take in part of that weight.", "The d shell of Sc is wide enough to take in part of the neighbours' states, so its weight in the filled states and at the Fermi level can be too high.", "These states are calculated without spin–orbit coupling, which would split Pt 5d."], "structure": {"cell": {"a": 4.653, "b": 6.587, "c": 13.963}, "sites": [["Sc", "4g", 0, 0.2523, 0], ["Sc", "8l", 0, 0.2489, 0.3344], ["Pd", "2b", 0, 0.5, 0.5], ["Pd", "4i", 0, 0, 0.1665], ["Pd", "4j", 0.5, 0, 0.3315], ["Pt", "2c", 0.5, 0.5, 0]], "relaxed_in": "r²SCAN", "starting_structure": "a calculated one from the Alexandria database"}, "values": {"filled_shells": {"Sc 3d": {"electrons_per_atom": 1.7, "centre_eV": -2.59, "lower_mark_eV": -4.7, "upper_mark_eV": -0.3}, "Pd 4d": {"electrons_per_atom": 9.3, "centre_eV": -3.7, "lower_mark_eV": -4.6, "upper_mark_eV": -2.6}, "Pt 5d": {"electrons_per_atom": 9.0, "centre_eV": -3.98, "lower_mark_eV": -4.9, "upper_mark_eV": -2.6}}, "states_at_the_fermi_level_per_eV_per_atom": 0.58, "mean_states_per_eV_per_atom_in_ranges_from_the_fermi_level": {"−1.5 to 0 eV": 0.46, "−0.3 to 0 eV": 0.53, "0 to 0.3 eV": 0.69, "0 to 1.5 eV": 1.14}, "shares_at_the_fermi_level_percent": {"Sc 3d": 54, "Pd 4d": 14, "Pt 5d": 3, "the rest": 30}, "states_at_the_fermi_level_per_eV_per_atom_of_its_element": {"Sc 3d": 0.62, "Pd 4d": 0.19, "Pt 5d": 0.19}}, "ground_state": {"method": "r²SCAN", "program": "our DFT code", "energy_above_hull_meV_per_atom": 0, "magnetic_order": "none"}, "notes_on_the_results": {"notes": ["Within 1.5 eV of the Fermi level the density of states, per eV and atom and averaged over about 0.1 eV, is highest (1.74) at +1.05 eV. Within 1.5 eV of the Fermi level it is lowest (0.35) at the lower end of that range."]}, "run_times": {"this_property": ["Our DFT code, r²SCAN single point with density of states (12 atoms, 8×8×8 k-mesh, 15×15×15 k-mesh for the density of states): 62 s on 16 vCPUs (AMD EPYC)."]}}